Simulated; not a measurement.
{"fragment": "H", "formula": "H", "covered_by": "CH2CHCHCH2*, 2 in the cell, or 1.8 a nm²", "face": "Mo(110)", "about": "Part of a network of reactions for the thermal atomic layer deposition of Mo on itself. The slab was cut from the crystal at rev-vdW-DF2's lattice (a = 3.149 Å), and is 6.7 Å thick, with its lowest 50% of atoms held. In rev-vdW-DF2's tests of this slab with Cl, CO and an adatom, a finer k-mesh than the energies' moved an energy of adsorption by up to 0.03 eV (1.5%), a wider cell (where the site was the same) by 0.02 eV (0.8%), and more held layers by 0.02 eV (0.9%), where the percentages are of those energies' mean size. ", "method": "Plane-wave PAW DFT in our DFT code. rev-vdW-DF2 made the structures and vibrations, from starts that learned potentials proposed, and r²SCAN+rVV10, optB88-vdW and RPBE are single points on those structures. optB88-vdW is close kin to rev-vdW-DF2, so their agreement shows little. RPBE has no dispersion, so it binds large fragments too weakly, to the slab and to each other. A star marks what is adsorbed. Energies are electronic, with no zero-point energy unless they say so. PET-MAD ran with D3 dispersion. The slab is Mo64, with its lowest 32 atoms held, in a cell of 1.12 nm² by 22.5 Å, with a dipole correction. Its k-mesh is 2×2 shifted for structures and 3×3 for energies, which are extrapolated from a Gaussian smearing of 0.2 eV. Each energy had a search for lower electronic states. rev-vdW-DF2's also tested for a magnet, and the other methods have spin only where it found one. In a bond or a structure the slab's atoms are marked (s) and the layer's (l), and z is from the slab's highest atom under the layer alone. Atoms count as bonded within 1.22 times the sum of their covalent radii plus 0.1 Å, and hollows of different stacking aren't told apart. Wavenumbers are with the slab held still, so by the reduced mass the stretch of a bond to one of its atoms is too low, by up to about half where that atom is much the lighter. The layer is held still too, so the stretch of a heavy atom's bond to one of its light atoms can be several times too low. The layer's copies are spectators, and whatever the equation names is added to them. Every structure has that same count, which stay whole on the slab but are arranged anew, and its energy is taken against the layer alone, as its own search arranged it, which needn't be the lowest way. What is added can squeeze the spectators into the rest of a small cell, which can cost more than on a wide face at this coverage. Only a metal atom that is added, bare or in a complex, may bond to spectators, and not if one of its ligands is their like. Any other bond to one counts as another species, and so as another step. Whether such a layer would form, or last at a process's temperature, isn't tested here.", "the_layer_alone_in_rev-vdW-DF2": {"copies_by_their_bonds": {"C to 2 Mo (×4); H to 1 Mo": 1, "C to 1 Mo; C to 2 Mo (×2); C to 3 Mo; H to 1 Mo (×2)": 1}}, "known_errors": ["Against 9 binding energies of H, O and small molecules on Ru, Rh and Ir, derived from measurements, the mean absolute error was 0.33 eV (29% of the mean size) in rev-vdW-DF2, 0.49 (43%) in r²SCAN+rVV10, 0.33 (29%) in optB88-vdW and 0.29 (25%) in RPBE. In rev-vdW-DF2, all of them were too strong. RPBE's error is mostly that of NH₃ and two alkanes, which it binds too weakly or not at all. In rev-vdW-DF2, 7 differences between them of over 0.2 eV (0.61 on average) were 25% off, and 100% had the right sign. So rev-vdW-DF2 missed our pass mark (0.2 eV and 25%, with differences under 50% off and 85% right in sign). Trends between faces are barely tested. No measured case had a halogen, a precursor or a large ligand, or was on Mo or a compound.", "That check is of clean faces. Among spectators only two values were checked, water's binding among O on Ru and CO's barrier to burning among O on Rh (with 0.44 of a layer, against the measured 0.5), and the mean absolute error was 0.18 eV (20% of the mean size) in rev-vdW-DF2, 0.33 (37%) in r²SCAN+rVV10, 0.18 (21%) in optB88-vdW and 0.27 (30%) in RPBE. These are too few for a pass.", "A lower arrangement may exist. A fragment that is no step's reactant has seldom had such a start.", "Of 161 random states and tops on covered faces, a search twice as long from another seed found one lower by over 0.1 eV for 29 (18%), by 1.12 eV at most, and only a higher one for 25. It found one for 1 of the 2 that had none.", "In 14 random cases with no spin in the narrower cells, VASP's r²SCAN+rVV10 gave the saddles' heights over their two ends within 0.008 eV of this program's on average (1.0% of their mean size), and 0.04 eV at worst."], "search": "The learned potential PET-MAD relaxed 56 starts, and then 32 changes to the lowest. Another learned potential relaxed the lowest again. DFT relaxed 5 of the proposed structures.", "reaction": "0.5 H2(g) → H*", "its_energy_eV": {"covered": {"rev-vdW-DF2": -0.82, "r²SCAN+rVV10": -0.98, "optB88-vdW": -0.76, "RPBE": -0.62, "range": "0.36 eV, 45% of their mean size (0.22 eV without RPBE)", "signs": "agree"}, "clean": {"rev-vdW-DF2": -0.7, "r²SCAN+rVV10": -0.81, "optB88-vdW": -0.67, "RPBE": -0.58}}, "rise_from_the_clean_face_eV": {"rev-vdW-DF2": -0.12, "r²SCAN+rVV10": -0.17, "optB88-vdW": -0.08, "RPBE": -0.04, "range": "0.13 eV, 127% of their mean size (0.09 eV without RPBE)", "signs": "agree"}, "in_rev-vdW-DF2": {"bonded": "H to 3 Mo", "bonded_on_the_clean_face": "H to 3 Mo", "bonds_to_the_slab_Å": {"H1–Mo(s)": [1.92, 2.03, 2.06]}, "bader_charge_e": -0.46, "work_function_eV": {"the_layer_alone": 3.87, "with_it": 3.9}, "wavenumbers_cm-1": "735 804 1230", "to_the_nearest_spectators_Å": ["H1–H(l) 2.48", "H1–H(l) 4.19"], "structure_Å": "H1 0.00 0.00 0.97; Mo(s) -1.47 -0.89 -0.11; Mo(s) 1.29 -0.87 -0.15; Mo(s) 0.38 1.71 -0.11; H(l) -0.14 2.12 2.24; H(l) 3.50 1.65 2.56"}, "run_times": ["a search for a fragment's layers with the learned potential PET-MAD (114 atoms): 840 s on 16 vCPUs (AMD EPYC).", "anneals by molecular dynamics, and relaxations with a learned potential, and not DFT (84 atoms): 120 s on one shared H100.", "relaxations with a learned potential, and not DFT, 2 runs (84 to 85 atoms): 1 to 2 s each on one shared H100.", "rev-vdW-DF2 relaxation of a slab in our DFT code, 9 runs (84 to 85 atoms): 62 to 143 s each on 16 vCPUs (AMD EPYC).", "rev-vdW-DF2 single point on a slab in our DFT code, with a search for lower electronic states, 4 runs (84 to 85 atoms): 33 to 484 s each on 16 vCPUs (AMD EPYC).", "a search for a fragment's poses with the learned potential PET-MAD (65 atoms): 28 s on 16 vCPUs (AMD EPYC).", "a search for a fragment's poses among spectators with the learned potential PET-MAD (85 atoms): 173 s on 16 vCPUs (AMD EPYC).", "r²SCAN+rVV10 single point on a slab in our DFT code, with a search for lower electronic states, 2 runs (84 to 85 atoms): 173 to 206 s each on 16 vCPUs (AMD EPYC).", "optB88-vdW single point on a slab in our DFT code, with a search for lower electronic states, 2 runs (84 to 85 atoms): 68 to 70 s each on 16 vCPUs (AMD EPYC).", "RPBE single point on a slab in our DFT code, with a search for lower electronic states, 2 runs (84 to 85 atoms): 57 to 72 s each on 16 vCPUs (AMD EPYC).", "rev-vdW-DF2 force constants of an adsorbate by finite differences in our DFT code (85 atoms): 115 s on 16 vCPUs (AMD EPYC)."]}